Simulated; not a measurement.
{"material": "amorphous Ta₂O₅ on GaN", "family": "amorphous insulators on GaN and silicon carbide", "design": {"channel": "GaN", "host": "Ta", "guest": null, "share": 0.2, "nitrogen": 0}, "what": "one cell of amorphous Ta₂O₅", "formula": "Ta28O70", "method": "Quenched from the melt with the learned potential PET-MAD, which also gave the vibrations, and relaxed with its cell in r²SCAN (our DFT code). The gap with vibrations is from one snapshot, so its difference from the gap at rest is noisy. A gap is at Γ. It passes over one filled level for every 20 anions, and up to as many empty ones that are spread over fewer than ten atoms. The optical permittivity is from r²SCAN in VASP.", "check_against_measurements": {"summary": "Barriers for holes were compared with 18 photoemission values from three groups, mostly of simple oxides on GaN. A change of insulator within one group's values was 0.63 eV off, against 1.03 eV for predicting no change, but among the metal oxides alone it was hardly better than predicting no change. Barriers for electrons failed the same check (1.6 eV off, no better than no change), and oxynitrides, the interface's own dipole and the other properties are unchecked.", "properties": {"barrier for holes": {"bar": "missed, with an error in a change of 0.63 eV, where 0.5 was allowed and predicting no change gives 1.03", "least_change_taken_as_resolved": "0.65 eV"}}, "failed": {"barrier for electrons": "an error in a change of 1.63 eV, against a bar of 0.50 and 1.60 for predicting no change"}}, "caveats": ["The hybrid's gaps of these glasses can miss those of real films by about 2 eV either way. Silica's is 9.9 eV against a measured 8.9 (Afanas'ev and Stesmans, 2000), and MgO's barriers on GaN are 2.3 eV for holes and 0.1 for electrons, against a measured 1.2 and 2.8 (Supardan and colleagues, 2019)."], "caution": "Some of these results are doubtful; see the notes after them.", "quench_ps": 14.1, "partly_crystallised": false, "density_g_cm3": 7.385, "optical_permittivity_zz": 4.296, "gap_ev": {"r2scan": 3.814, "hse06": 4.876, "dielectric_dependent_pbe0": 5.484, "dielectric_dependent_pbe0_with_vibrations": 5.412}, "cations": {"Ta": {"anions_around": 5.714, "median_bond_angstrom": 1.971}}, "largest_force_left_ev_angstrom": 0.045, "structure_from_learned_potential": {"lattice_angstrom": [[11.193, 0.0, 0.0], [0.0, 11.193, 0.0], [0.0, 0.0, 11.193]], "sites_fractional": [["O", 0.0288, 0.6247, 0.9122], ["Ta", 0.4754, 0.0366, 0.1142], ["Ta", 0.6185, 0.1802, 0.3631], ["Ta", 0.1859, 0.6927, 0.51], ["O", 0.0231, 0.961, 0.4461], ["O", 0.4436, 0.4331, 0.1732], ["O", 0.598, 0.2242, 0.5515], ["Ta", 0.5181, 0.3835, 0.6163], ["Ta", 0.2429, 0.3645, 0.4576], ["O", 0.4701, 0.0778, 0.7176], ["O", 0.7325, 0.6189, 0.9629], ["O", 0.9902, 0.7161, 0.1716], ["Ta", 0.9159, 0.3304, 0.4386], ["Ta", 0.4412, 0.1951, 0.8625], ["O", 0.3475, 0.8682, 0.8216], ["O", 0.8375, 0.4957, 0.4565], ["O", 0.7612, 0.7707, 0.1196], ["O", 0.7155, 0.0381, 0.4502], ["Ta", 0.5786, 0.4975, 0.2557], ["O", 0.6991, 0.7178, 0.5119], ["Ta", 0.6089, 0.7322, 0.0292], ["Ta", 0.1227, 0.0695, 0.5407], ["O", 0.7847, 0.225, 0.36], ["O", 0.6652, 0.8395, 0.8825], ["O", 0.7091, 0.2926, 0.0818], ["O", 0.5194, 0.8962, 0.5372], ["O", 0.1726, 0.9866, 0.6858], ["O", 0.0974, 0.6877, 0.6587], ["O", 0.2614, 0.1696, 0.7995], ["Ta", 0.5227, 0.6952, 0.5257], ["O", 0.1634, 0.2141, 0.1343], ["O", 0.2285, 0.4961, 0.0825], ["Ta", 0.0301, 0.8304, 0.2868], ["O", 0.6704, 0.4438, 0.6703], ["O", 0.3804, 0.9601, 0.2397], ["O", 0.4816, 0.0814, 0.4318], ["Ta", 0.7872, 0.9202, 0.8203], ["O", 0.2295, 0.3795, 0.642], ["O", 0.3609, 0.053, 0.9623], ["O", 0.4825, 0.6805, 0.9218], ["O", 0.8669, 0.5965, 0.6864], ["Ta", 0.1671, 0.5205, 0.9368], ["O", 0.6114, 0.2398, 0.8178], ["O", 0.2455, 0.3637, 0.2925], ["O", 0.3785, 0.3041, 0.9721], ["Ta", 0.0189, 0.7537, 0.7913], ["O", 0.9326, 0.2373, 0.0453], ["O", 0.9868, 0.7071, 0.4547], ["Ta", 0.8728, 0.6773, 0.04], ["O", 0.1511, 0.36, 0.9049], ["O", 0.3245, 0.7286, 0.6023], ["O", 0.2584, 0.9659, 0.4789], ["O", 0.9769, 0.1637, 0.4582], ["O", 0.0558, 0.1717, 0.6687], ["O", 0.4083, 0.3577, 0.4847], ["O", 0.3971, 0.1875, 0.1753], ["O", 0.5385, 0.7387, 0.6959], ["O", 0.537, 0.8843, 0.0749], ["Ta", 0.8584, 0.3724, 0.1353], ["O", 0.8075, 0.0601, 0.9147], ["O", 0.563, 0.5697, 0.4026], ["O", 0.9527, 0.3593, 0.2702], ["O", 0.565, 0.1273, 0.9866], ["O", 0.9133, 0.0967, 0.2226], ["Ta", 0.3977, 0.7178, 0.7818], ["Ta", 0.7221, 0.2083, 0.9388], ["Ta", 0.0434, 0.1134, 0.1002], ["O", 0.8968, 0.805, 0.9229], ["O", 0.7088, 0.9998, 0.6924], ["Ta", 0.1353, 0.2984, 0.7425], ["O", 0.4296, 0.7602, 0.3948], ["O", 0.2155, 0.1934, 0.4792], ["Ta", 0.3182, 0.3275, 0.1388], ["O", 0.179, 0.7786, 0.3631], ["Ta", 0.8725, 0.0452, 0.3752], ["O", 0.8697, 0.8838, 0.3164], ["Ta", 0.8339, 0.4184, 0.7185], ["O", 0.0821, 0.954, 0.1864], ["O", 0.2753, 0.5952, 0.8352], ["Ta", 0.8484, 0.6435, 0.5252], ["O", 0.5586, 0.6381, 0.1575], ["O", 0.0637, 0.3813, 0.4802], ["O", 0.5772, 0.332, 0.3236], ["O", 0.6026, 0.0854, 0.2223], ["O", 0.7402, 0.4763, 0.2163], ["O", 0.8094, 0.3373, 0.8621], ["O", 0.9211, 0.5031, 0.0598], ["O", 0.8454, 0.3067, 0.5981], ["O", 0.1294, 0.8465, 0.8606], ["O", 0.9041, 0.8503, 0.7072], ["Ta", 0.3971, 0.9292, 0.4028], ["Ta", 0.2285, 0.9994, 0.8466], ["Ta", 0.5774, 0.0493, 0.5967], ["O", 0.4694, 0.5479, 0.6059], ["O", 0.0057, 0.4109, 0.7387], ["O", 0.4317, 0.3287, 0.7415], ["O", 0.2255, 0.5453, 0.4621], ["O", 0.0997, 0.0519, 0.9506]]}, "structure_after_r2scan": {"lattice_angstrom": [[11.343, 0.077, 0.138], [0.077, 10.93, -0.135], [0.138, -0.135, 11.223]], "sites_fractional": [["O", 0.0381, 0.625, 0.9028], ["Ta", 0.4758, 0.0414, 0.1075], ["Ta", 0.6206, 0.1795, 0.3617], ["Ta", 0.225, 0.7074, 0.4981], ["O", 0.0105, 0.9611, 0.4488], ["O", 0.449, 0.4423, 0.1766], ["O", 0.5939, 0.2216, 0.559], ["Ta", 0.5194, 0.3755, 0.6408], ["Ta", 0.2505, 0.3637, 0.4738], ["O", 0.4681, 0.0692, 0.7171], ["O", 0.7385, 0.6098, 0.9602], ["O", 0.9896, 0.7181, 0.1524], ["Ta", 0.9245, 0.3465, 0.4412], ["Ta", 0.4306, 0.1954, 0.8656], ["O", 0.3365, 0.8468, 0.8481], ["O", 0.8479, 0.505, 0.4977], ["O", 0.7697, 0.781, 0.1019], ["O", 0.7154, 0.042, 0.447], ["Ta", 0.5792, 0.5015, 0.2631], ["O", 0.6881, 0.7155, 0.5309], ["Ta", 0.6174, 0.7299, 0.0316], ["Ta", 0.1191, 0.0658, 0.5392], ["O", 0.7837, 0.2339, 0.3635], ["O", 0.6678, 0.8382, 0.8808], ["O", 0.7232, 0.2833, 0.0728], ["O", 0.5178, 0.8879, 0.5208], ["O", 0.1959, 0.9872, 0.6737], ["O", 0.0953, 0.7012, 0.6136], ["O", 0.2595, 0.1638, 0.8066], ["Ta", 0.5116, 0.6964, 0.5424], ["O", 0.1755, 0.2171, 0.1404], ["O", 0.226, 0.4941, 0.0955], ["Ta", 0.0153, 0.8255, 0.2804], ["O", 0.6692, 0.4476, 0.6788], ["O", 0.3864, 0.953, 0.2336], ["O", 0.4804, 0.0807, 0.431], ["Ta", 0.7837, 0.9117, 0.8054], ["O", 0.2179, 0.3757, 0.6523], ["O", 0.3628, 0.0504, 0.9639], ["O", 0.4974, 0.6643, 0.9274], ["O", 0.8842, 0.5996, 0.7054], ["Ta", 0.1703, 0.5191, 0.948], ["O", 0.5948, 0.2521, 0.8097], ["O", 0.2603, 0.363, 0.3084], ["O", 0.3758, 0.308, 0.9801], ["Ta", 0.0134, 0.7325, 0.7641], ["O", 0.9555, 0.2423, 0.0432], ["O", 0.9274, 0.7286, 0.4177], ["Ta", 0.8785, 0.6769, 0.0223], ["O", 0.1486, 0.3577, 0.9116], ["O", 0.3391, 0.7358, 0.6244], ["O", 0.247, 0.9491, 0.4605], ["O", 0.9866, 0.1753, 0.4528], ["O", 0.0504, 0.1573, 0.6751], ["O", 0.4119, 0.3602, 0.5094], ["O", 0.4017, 0.1901, 0.1786], ["O", 0.5419, 0.7537, 0.7072], ["O", 0.5415, 0.8849, 0.0695], ["Ta", 0.865, 0.3684, 0.1328], ["O", 0.8036, 0.0635, 0.8894], ["O", 0.5529, 0.5763, 0.414], ["O", 0.9498, 0.3747, 0.273], ["O", 0.5622, 0.1312, 0.9793], ["O", 0.9256, 0.1206, 0.225], ["Ta", 0.409, 0.7017, 0.7934], ["Ta", 0.7136, 0.2117, 0.9219], ["Ta", 0.0572, 0.1144, 0.1068], ["O", 0.8962, 0.7998, 0.8952], ["O", 0.7017, 0.9859, 0.6794], ["Ta", 0.1281, 0.2891, 0.7518], ["O", 0.3912, 0.7502, 0.4119], ["O", 0.2181, 0.1877, 0.4851], ["Ta", 0.3205, 0.3361, 0.1493], ["O", 0.152, 0.7555, 0.3568], ["Ta", 0.875, 0.0602, 0.3735], ["O", 0.865, 0.9078, 0.2914], ["Ta", 0.8334, 0.4227, 0.7078], ["O", 0.0847, 0.9558, 0.1933], ["O", 0.2831, 0.5814, 0.8456], ["Ta", 0.8442, 0.6751, 0.5444], ["O", 0.571, 0.6486, 0.1693], ["O", 0.0721, 0.3941, 0.478], ["O", 0.5734, 0.3359, 0.3325], ["O", 0.6038, 0.0889, 0.2181], ["O", 0.7364, 0.4707, 0.2167], ["O", 0.8019, 0.3363, 0.8501], ["O", 0.9245, 0.5014, 0.0548], ["O", 0.848, 0.2982, 0.5952], ["O", 0.1128, 0.8472, 0.8189], ["O", 0.8876, 0.8232, 0.6745], ["Ta", 0.3945, 0.9292, 0.395], ["Ta", 0.2282, 0.9867, 0.8409], ["Ta", 0.5737, 0.0445, 0.593], ["O", 0.47, 0.5519, 0.6389], ["O", 0.9996, 0.3976, 0.7473], ["O", 0.41, 0.3323, 0.7522], ["O", 0.251, 0.5473, 0.4743], ["O", 0.1084, 0.0393, 0.9555]]}, "notes_on_the_results": {"known_limit": "Against 12 measured cases on GaN and SiC, ten of this method's conduction edges were within about 0.8 eV, as often high as low. MgO's was about 3 eV too low, and that of an oxide of Al and Ti 1.5 eV too high. So a change in the barrier for electrons between insulators was no better than predicting none. "}, "run_times": ["r²SCAN and HSE06 on the channel's crystal in our DFT code (4 atoms): 11 s on 16 vCPUs (Intel Xeon).", "melt, quench and vibrations of the glass with PET-MAD, 6 runs (98 atoms): 900 to 1,981 s each on 4 vCPUs (AMD EPYC, Intel Xeon).", "r²SCAN relaxation of the glass in our DFT code, 6 runs (98 atoms): 135 to 507 s each on 16 vCPUs (AMD EPYC, Intel Xeon).", "levels of the glass in our DFT code, once with HSE06 and twice with dielectric-dependent PBE0, 6 runs (98 atoms): 205 to 414 s each on 16 vCPUs (AMD EPYC).", "melt and quench of the insulator on the channel with PET-MAD, 10 runs (282 atoms): 647 to 1,406 s each on 16 vCPUs (AMD EPYC, Intel Xeon).", "r²SCAN relaxation of the stack in our DFT code, 10 runs (372 atoms): 353 to 814 s each on 16 vCPUs (AMD EPYC, Intel Xeon)."]}